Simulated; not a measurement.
{"formula": "TaFeP", "space_group": "Pnma", "property": "optical response and colour of a metal", "method": {"name": "r²SCAN", "program": "dft", "known_error": "In our tests on 21 metals, its reflectance near 633 nm missed the measured one by 4 percentage points in the median, but by 19 to 28 in copper, TiN and AuAl₂, and in an earlier test by 38 in VN."}, "notes": ["The spectrum is that of independent particles, without local fields or spin–orbit coupling. The free electrons' damping isn't calculated, but taken as 0.1 eV. The transitions between bands are smeared by 0.1 eV, and their lifetimes, which would smooth peaks and dips, are left out.", "A reflectance is a flat surface's at normal incidence, and the colour is that of its mirror reflection in daylight. They and ε are means over polarisations. The film is free-standing and has that mean ε, and the sunlight is AM1.5G. The sphere is far smaller than the wavelength, and a value for a range is a mean over photon energy.", "The lowest plasmon is taken as the first energy at which ε₁ rises through zero with an ε₂ under 2, or under 5 if that zero is sharp. The strongest peak of energy loss can lie far higher. Over 8 eV ε₁ often grazes zero, so the plasmon can be many eV wide, and another zero could have counted. Its energy hasn't been tested against measurement."], "values": {"unscreened_plasma_energy_of_free_electrons_eV": 1.88, "least_unscreened_plasma_energy_over_polarisations_eV": 1.62, "polarisation_of_plasmon_and_onset": "along b", "lowest_plasmon_eV": 23.77, "interband_onset_eV": null, "reflectance_percent": {"450 nm": 53, "550 nm": 54, "633 nm": 57, "650 nm": 57}, "permittivity_at_633_nm": {"ε1": 8.2, "ε2": 30}, "interband_ε2": {"0.5 eV": 32, "0.75 eV": 18, "1 eV": 31, "1.25 eV": 35, "1.5 eV": 40, "2 eV": 30, "3 eV": 19, "5 eV": 11}, "colour_CIELAB": {"L*": 79, "a*": 2, "b*": 2, "C*": 3}, "sunlight_absorbed_by_an_opaque_piece_percent": 44, "daylight_through_a_10_nm_film_percent": 17, "width_of_hyperbolic_range_eV": 0.0, "absorption_of_a_small_sphere_in_water_um2_per_um3": {"400 to 700 nm": 10, "700 to 1350 nm": 2.7}, "mean_interband_ε2_from_800_to_2500_nm": 30}, "structure": {"cell": {"a": 6.08, "b": 3.568, "c": 6.877}, "sites": [["Ta", "4c", 0.0207, 0.25, 0.177], ["Fe", "4c", 0.141, 0.25, 0.5635], ["P", "4c", 0.278, 0.25, 0.8817]], "relaxed_in": "r²SCAN", "starting_structure": "a calculated one from the Materials Project"}, "ground_state": {"method": "r²SCAN", "program": "dft", "energy_above_hull_meV_per_atom": 0, "magnetic_order": "none"}, "notes_on_the_results": {"notes": ["The free electrons' plasma energy is 1.88 eV (1.6 along a, 2.1 along b and 1.9 along c). The plasmon is given for light polarised along b, where the crystal conducts best. That polarisation's ε₁ first rises through zero at 0.24 eV, but with an ε₂ of 70 that is too damped to count as a plasmon. The lowest zero that is sharp, or has little loss, is the plasmon at 23.77 eV.", "Up to 8 eV, the mean ε₂ of the transitions between bands has a local peak of 41 at 1.4 eV. For light polarised along b, the ε₂ of the transitions between bands is already over 1 at 0.3 eV, the lowest energy that is looked at, so no onset is given. A clear window, in which it stays under 1 just above the plasmon, is looked for only where the plasmon lies under 5 eV.", "At 633 nm, depending on the polarisation, it reflects 52% along a, 60% along b and 58% along c, a contrast of 7 points by the unrounded values.", "The absorption of a small sphere of it in water has no strong, clear peak between 0.5 and 5 eV, but rises to 40 μm² per μm³ by 5 eV. The sphere's plasmon needs ε₁ near −3.5 and a small ε₂.", "From 3.62 eV to 4.67 eV, ε₁ is negative for one polarisation and positive for another, and that is the widest of several such stretches. But to count as hyperbolic it has to be larger in size than ε₂ in both, and no such range is 0.05 eV wide. Within that stretch it comes nearest at 4.32 eV, where ε is 1.7 + 14i along a, 4.1 + 12i along b and −3.4 + 11i along c."]}, "run_times": {"this_property": ["r²SCAN single point with independent-particle optics (12 atoms, 400 k-points, 88 empty bands): 13 min on 4 vCPUs (AMD EPYC)."]}}